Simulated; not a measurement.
{"formula": "LuPtBi", "space_group": "F-43m", "property": "sound speeds, the Debye temperature, and rough estimates of the thermal conductivity", "method": {"name": "Christoffel's equation for sound, starting from the crystal as relaxed in rVV10", "program": "VASP 6.6.1", "run_in": "rVV10", "by_quantity": ["Debye temperature, longitudinal speed of sound, transverse speed of sound: rVV10, from the elastic constants"], "in_general": "The elastic constants, from strained cells in the ground state's own method, give the speeds and the Debye temperature. Cahill's model gives the conductivity of a glass, and Slack's formula a rough one for the crystal, with no scattering calculated and the anharmonicity guessed from Poisson's ratio. In our test on 51 measured crystals, with r²SCAN's elastic constants, Slack's was typically off by a factor of 2.6, either way. The ground state's own program gives the stresses. Our own scripts fit the elastic constants to them, and apply the published formulas."}, "values": {"longitudinal_sound_speed_of_a_polycrystal_in_km/s": 3.3, "shear_sound_speed_of_a_polycrystal_in_km/s": 1.69, "Debye_mean_of_the_sound_speeds_in_km/s": 1.89, "highest_sound_speed_in_any_direction_in_km/s": 3.33, "lowest_sound_speed_in_any_direction_in_km/s": 1.64, "acoustic_impedance_of_a_polycrystal_in_MRayl": 41.5, "Debye_temperature_from_the_elastic_constants_in_K": 191, "least_lattice_thermal_conductivity_at_300_K_by_Cahill's_model_in_W/(m_K)": 0.42, "lattice_thermal_conductivity_at_300_K_by_Slack's_formula_in_W/(m_K)": null}, "structure": {"cell": {"a": 6.738}, "sites": [["Lu", "4a", 0, 0, 0], ["Pt", "4c", 0.25, 0.25, 0.25], ["Bi", "4b", 0.5, 0.5, 0.5]], "relaxed_in": "rVV10", "starting_structure": "a calculated one from the Materials Project"}, "notes_on_the_results": {"notes": ["Sound, from the elastic constants by VASP's rVV10: in a polycrystal 3.30 km/s lengthwise and 1.69 in shear, from a bulk modulus of 89.5 GPa, a shear modulus of 35.8 GPa and a density of 12.57 g/cm³. Its acoustic impedance is 41.5 MRayl.", "The three waves' speeds in km/s are 3.27, 1.72 and 1.72 along a. Over all directions they range from 1.64 to 3.33.", "Debye temperature: 191 K, from a mean speed of 1.89 km/s, which is over the single crystal's directions and weights the slowest waves most.", "Cahill's model gives 0.42 W/(m K) at 300 K for the conductivity that its lattice would have as a glass, which is roughly the least that it could have.", "In rVV10 it is a metal, whose electrons carry and scatter heat, so Slack's estimate is left out."]}, "run_times": {"this_calculation": ["The learned potential PET-OMat, finite-difference Hessian to precondition DFT's relaxation, 2 runs (3 atoms): 8 s each on 4 vCPUs (AMD EPYC).", "VASP, rVV10 relaxation in a fixed cell for the elastic constants, 2 runs (3 atoms, 16×16×16 k-mesh, 3 steps): 6.2 to 6.4 min each on 16 vCPUs (AMD EPYC).", "Together these used 3.4 vCPU-hours."]}}